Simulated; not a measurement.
{"formula": "Y5Sc4Pd4", "space_group": "I4/m", "property": "orbital make-up of the electronic states", "method": {"name": "r²SCAN, with Löwdin's projections of the states", "program": "our DFT code", "known_error": "In our tests on 61 crystals, our DFT code and VASP agreed within 0.05 eV on a centre and 1 point on a share nine times in ten, but another choice of orbitals often changes a share by 10 to 60% of itself, and typically moves a centre by 0.1 eV, or by 0.3 for an early metal's d and 0.7 for a metal's p."}, "notes": ["Our DFT code projects the states on free atoms' orbitals, made orthogonal by Löwdin's method, and our own script averages over energy, so counts and shares are approximate.", "A shell's centre is the mean energy of the middle 80% of its filled states, over all its element's atoms, and its marks are the means around their 10% and 90% points. Its count includes its share of the bonds, so a formally empty shell has one too.", "Energies are from the Fermi level, and states are counted down to −12 eV, or −17 for Y 4d and Sc 3d. A shell may have gaps between its marks, so its centre is a mean and needn't be a level. Weight in a distant band can pull a mark far out, and the centre too.", "Densities of states are of both spins, and are converged to about 5%, except beside narrow peaks and in dips. Those at the Fermi level are averaged over about 0.1 eV, so beside a steep edge they take in its tail.", "The rest of the states lies in shells that aren't named, such as most elements' outer s, or in no orbital, as between the atoms. Most metals' empty p shells aren't projected on, so their neighbours' counts and shares take in part of that weight.", "The d shells of Y and Sc are wide enough to take in part of the neighbours' states, so their weight in the filled states and at the Fermi level can be too high."], "caution": "The crystal's structure or ground state is in some doubt; see the notes after the results.", "structure": {"cell": {"a": 13.014, "c": 3.708}, "sites": [["Y", "2a", 0, 0, 0], ["Y", "8h", 0.3021, 0.3671, 0], ["Sc", "8h", 0.1227, 0.5742, 0], ["Pd", "8h", 0.0446, 0.2335, 0]], "relaxed_in": "r²SCAN", "starting_structure": "a calculated one from the Alexandria database"}, "values": {"filled_shells": {"Y 4d": {"electrons_per_atom": 2.0, "centre_eV": -1.63, "lower_mark_eV": -3.8, "upper_mark_eV": -0.2}, "Sc 3d": {"electrons_per_atom": 1.8, "centre_eV": -1.28, "lower_mark_eV": -3.7, "upper_mark_eV": -0.1}, "Pd 4d": {"electrons_per_atom": 9.3, "centre_eV": -3.59, "lower_mark_eV": -4.0, "upper_mark_eV": -3.0}}, "states_at_the_fermi_level_per_eV_per_atom": 1.02, "mean_states_per_eV_per_atom_in_ranges_from_the_fermi_level": {"−1.5 to 0 eV": 0.73, "−0.3 to 0 eV": 1.15, "0 to 0.3 eV": 0.96, "0 to 1.5 eV": 1.14}, "shares_at_the_fermi_level_percent": {"Y 4d": 43, "Sc 3d": 34, "Pd 4d": 3, "the rest": 19}, "states_at_the_fermi_level_per_eV_per_atom_of_its_element": {"Y 4d": 1.15, "Sc 3d": 1.14, "Pd 4d": 0.11}}, "ground_state": {"method": "r²SCAN", "program": "our DFT code", "energy_above_hull_meV_per_atom": 57, "magnetic_order": "antiferromagnetic"}, "notes_on_the_results": {"notes": ["Within 1.5 eV of the Fermi level the density of states, per eV and atom and averaged over about 0.1 eV, is highest (1.47) at the upper end of that range. Within 1.5 eV of the Fermi level it is lowest (0.44) at −1.10 eV.", "The remaining notes are on the crystal's structure and ground state.", "DFT often gives a metal weak moments that the real one lacks, so this one's may not be real.", "In its magnetic order, a distortion shifts atoms by up to 0.04 Å, which is averaged out in the structure that is given."]}, "run_times": {"this_property": ["Our DFT code, r²SCAN single point with density of states, with its SCF unconverged (13 atoms, 10×10×10 k-mesh, 18×18×18 k-mesh for the density of states, spin-polarised): 25 min on 16 vCPUs (AMD EPYC).", "Our DFT code, r²SCAN single point with density of states (13 atoms, 10×10×10 k-mesh, 18×18×18 k-mesh for the density of states, spin-polarised): 29 min on 32 vCPUs (Intel Xeon).", "Together these used 22 vCPU-hours."]}}